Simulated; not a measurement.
{"formula": "MgCu5In2", "space_group": "P4/mmm", "property": "orbital make-up of the electronic states", "method": {"name": "r²SCAN, with Löwdin's projections of the states", "program": "our DFT code", "known_error": "In our tests on 61 crystals, our DFT code and VASP agreed within 0.05 eV on a centre and 1 point on a share nine times in ten, but another choice of orbitals often changes a share by 10 to 60% of itself, and typically moves a centre by 0.1 eV, or by 0.3 for an early metal's d and 0.7 for a metal's p."}, "notes": ["Our DFT code projects the states on free atoms' orbitals, made orthogonal by Löwdin's method, and our own script averages over energy, so counts and shares are approximate.", "A shell's centre is the mean energy of the middle 80% of its filled states, over all its element's atoms, and its marks are the means around their 10% and 90% points. Its count includes its share of the bonds, so a formally empty shell has one too.", "Energies are from the Fermi level, and states are counted down to −12 eV, or −17 for In 5s and In 5p. A shell may have gaps between its marks, so its centre is a mean and needn't be a level. Weight in a distant band can pull a mark far out, and the centre too.", "Densities of states are of both spins, and are converged to about 5%, except beside narrow peaks and in dips. Those at the Fermi level are averaged over about 0.1 eV, so beside a steep edge they take in its tail.", "The rest of the states lies in shells that aren't named, such as most elements' outer s, or in no orbital, as between the atoms. Most metals' empty p shells aren't projected on, so their neighbours' counts and shares take in part of that weight.", "These states are calculated without spin–orbit coupling, which would split In 5p."], "values": {"filled_shells": {"Cu 3d": {"electrons_per_atom": 9.8, "centre_eV": -3.31, "lower_mark_eV": -4.3, "upper_mark_eV": -2.3}, "In 5s": {"electrons_per_atom": 1.4, "centre_eV": -6.53, "lower_mark_eV": -9.0, "upper_mark_eV": -1.7}, "In 5p": {"electrons_per_atom": 3.1, "centre_eV": -3.47, "lower_mark_eV": -6.7, "upper_mark_eV": -0.7}}, "states_at_the_fermi_level_per_eV_per_atom": 0.24, "mean_states_per_eV_per_atom_in_ranges_from_the_fermi_level": {"−1.5 to 0 eV": 0.32, "−0.3 to 0 eV": 0.25, "0 to 0.3 eV": 0.23, "0 to 1.5 eV": 0.2}, "shares_at_the_fermi_level_percent": {"In 5p": 46, "Cu 3d": 20, "In 5s": 7, "the rest": 27}, "states_at_the_fermi_level_per_eV_per_atom_of_its_element": {"Cu 3d": 0.077, "In 5s": 0.069, "In 5p": 0.44}}, "structure": {"cell": {"a": 4.368, "c": 6.178}, "sites": [["Mg", "1a", 0, 0, 0], ["Cu", "1d", 0.5, 0.5, 0.5], ["Cu", "4i", 0, 0.5, 0.2653], ["In", "1b", 0, 0, 0.5], ["In", "1c", 0.5, 0.5, 0]], "relaxed_in": "r²SCAN", "starting_structure": "a calculated one from the Open Quantum Materials Database"}, "ground_state": {"method": "r²SCAN", "program": "our DFT code", "energy_above_hull_meV_per_atom": 80, "magnetic_order": "none"}, "notes_on_the_results": {"notes": ["Within 1.5 eV of the Fermi level the density of states, per eV and atom and averaged over about 0.1 eV, is highest (0.40) at −1.35 eV. Within 1.5 eV of the Fermi level it is lowest (0.17) at +0.90 eV."]}, "run_times": {"this_property": ["Our DFT code, r²SCAN single point with density of states (8 atoms, 384 k-points, 2,475-point k-mesh for the density of states): 36 s on 4 vCPUs (AMD EPYC)."]}}